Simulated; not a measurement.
{"formula": "Pb4Zr2Ta2O13", "space_group": "P1", "property": "piezoelectric response", "method": {"name": "r²SCAN, from the Berry phases and stresses of strained cells, the Born charges and the vibrations at Γ, at 0 K", "program": "dft", "known_error": "In our tests of r²SCAN on three crystals like wurtzite, d₃₃ was 2 to 20% from the measured one, and a soft crystal's coefficients, or those whose electrons' and atoms' parts largely cancel, can be much further off."}, "notes": ["The coefficients are the independent ones of one domain, in Voigt's notation, with x along a and y in the plane of a and b. e is for a held strain, and d for a free crystal.", "The values leave out spin–orbit coupling.", "The remaining notes are on the crystal's structure and ground state.", "The gap in r²SCAN is typically 20 to 30% too narrow, by our tests.", "With spin–orbit coupling a gap in r²SCAN is usually too narrow, so it needn't be nearer the real one than the gap without."], "caution": "Some of these results are doubtful; see the notes after them.", "values": {"largest_longitudinal_e_C_per_m2": null, "largest_longitudinal_d_pC_per_N": null, "largest_shear_d_pC_per_N": null, "size_of_hydrostatic_d_pC_per_N": null, "largest_longitudinal_g_mV_m_per_N": null, "largest_thickness_coupling_k2_percent": null, "largest_shear_thickness_coupling_k2_percent": null, "largest_clamped_film_e31f_C_per_m2": null, "largest_harvesting_figure_GPa": null, "e_C_per_m2": null, "d_pC_per_N": null}, "structure": {"cell": {"a": 7.605, "b": 7.61, "c": 7.609, "alpha": 90.02, "beta": 119.96, "gamma": 119.99}, "sites": [["Pb", "1a", 0, 0, 0], ["Pb", "1a", -0.0403, 0.48, 0.0283], ["Pb", "1a", 0.4498, 0.5188, -0.0183], ["Pb", "1a", 0.502, 0.5006, 0.5016], ["Zr", "1a", -0.0349, 0.4975, 0.5009], ["Zr", "1a", 0.4647, 0.9978, 0.0011], ["Ta", "1a", -0.0302, 1.0023, 0.4966], ["Ta", "1a", 0.4717, 0.9953, 0.5045], ["O", "1a", 0.0964, 0.3035, 0.5743], ["O", "1a", 0.1915, 0.0538, 0.8155], ["O", "1a", 0.2107, 0.0564, 0.4413], ["O", "1a", 0.2268, 0.3699, 0.1323], ["O", "1a", 0.218, 0.6873, 0.424], ["O", "1a", 0.2295, 0.6672, 0.8309], ["O", "1a", 0.3264, 0.9451, 0.1889], ["O", "1a", 0.6009, 0.0706, 0.8088], ["O", "1a", 0.6888, 0.3074, 0.5497], ["O", "1a", 0.7112, 0.9386, 0.5596], ["O", "1a", 0.7164, 0.9237, 0.195], ["O", "1a", 0.7357, 0.32, 0.1783], ["O", "1a", 0.8217, 0.6832, 0.4454]], "relaxed_in": "r²SCAN", "starting_structure": "a guess, made by putting other elements into another crystal's structure, and relaxing or resizing it with learned potentials"}, "ground_state": {"method": "r²SCAN", "program": "dft", "energy_above_hull_meV_per_atom": 0, "magnetic_order": "none"}, "notes_on_the_results": {"notes": ["The numbers that follow are only as calculated, and are too unsure to count as results. A small error in the forces would change the coefficients e by more than a quarter, mostly through the vibration at 9 cm⁻¹. That vibration's kinetic energy is 71% Pb and 18% O.", "Piezoelectric stress coefficients, with x along a and y in the plane of a and b: e₁₁ = 2.96, e₁₂ = 0.10, e₁₃ = 0.21, e₁₄ = 0.14, e₁₅ = −0.01, e₁₆ = 0.04, e₂₁ = −0.42, e₂₂ = 0.17, e₂₃ = 8.99, e₂₄ = 1.81, e₂₅ = −1.47, e₂₆ = 2.18, e₃₁ = 0.46, e₃₂ = 0.25, e₃₃ = 10.74, e₃₄ = 2.97, e₃₅ = −2.35 and e₃₆ = 2.09 C/m².", "Elastic constants, with the atoms free and no field: C₁₁ = 194, C₁₂ = 70.6, C₁₃ = 60.2, C₂₂ = 190, C₂₃ = 54.1, C₃₃ = 175, C₄₄ = 63.7, C₅₅ = 59.0 and C₆₆ = 68.1 GPa, among others.", "The longitudinal e is largest in size along (x, y, z) = (−0.07, 0.36, 0.93), at +13.97 C/m². Of that, +0.08 comes from the electrons with the atoms held, and +13.89 from the atoms' shifts, to which the vibration at 9 cm⁻¹ (71% Pb and 18% O, by kinetic energy) gives +13.08.", "A plate's most nearly longitudinal thickness vibration has a coupling k² of up to 11.5%, with the plate's normal along (x, y, z) = (1.00, −0.02, 0.02). Along it, the stiffness against stretching is 194 GPa. A shear thickness vibration's k² is up to 10.2%, with the normal along (x, y, z) = (−0.81, 0.20, 0.56).", "A clamped film's transverse coefficient e₃₁,f is too unsure to count as a result, since a small error in the forces would change it by more than a quarter.", "The strain coefficients d are too unsure to count one by one, since together they would change by more than a quarter with C₁₁, C₂₂, … C₆₆ each 1 GPa stiffer and the vibrations stiffer by their likely error. Most of that change comes from the vibrations, the lowest of which is at 9 cm⁻¹. So stiffened, the largest longitudinal d would be 23.0 pC/N and the largest shear coefficient would be 32.1 pC/N. A plate's largest voltage coefficient g is less sensitive, and is 47.3 mV m/N in size, with the field along (x, y, z) = (−1.00, 0.00, 0.01). The hydrostatic coefficient is too unsure to count as a result, since a small error in the forces would change it by more than a quarter.", "Those oversensitive figures came out as follows: e₃₁,f 10.18 C/m², e₃₁,f²/ε 16.8 GPa, the largest longitudinal d 94.4 pC/N, the largest shear coefficient 141.0 pC/N and the hydrostatic coefficient 57.7 pC/N.", "The lowest vibration at Γ, at 9 cm⁻¹, is too near zero to tell whether the crystal would distort.", "The remaining notes are on the crystal's structure and ground state.", "The crystal's relaxation moved far from the starting structure.", "The crystal's structure is within 0.1 Å of space group Cm."]}, "run_times": {"this_property": ["r²SCAN DFPT Γ-point phonons, permittivity and Born charges with their ground state (21 atoms, 48 k-points, 288-point k-mesh for the field's response in a reduced basis): 44 min on 16 vCPUs (AMD EPYC).", "r²SCAN single point with Berry-phase polarisation, 13 runs (21 atoms, 4×4×4 k-mesh): 42 to 74 s each on 16 vCPUs, summing to 11 min.", "Together these used 15 vCPU-hours."]}}